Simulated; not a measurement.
{"formula": "Sr2FeNpO6", "space_group": "P2_1/c", "property": "band gap", "method": {"name": "HSE06, without phonons or spin–orbit coupling", "program": "dft", "known_error": "We have no test on such magnets, and in our tests on four magnetic dioxides of actinides HSE06 missed the measured gap by 0.3 eV on average."}, "notes": ["The least direct gap is taken within one spin.", "HSE06's band edges were sought on its k-mesh, at points where the ground state's bands lie at or near their edges, and where its own levels pointed to a narrower gap. So a place that symmetry doesn't fix is usually taken from those bands, and is only rough.", "Spin–orbit coupling, which is left out, splits a partly filled f shell, and may change this gap markedly.", "Coordinates of k are in the reciprocal axes of the conventional cell.", "The remaining notes are on the crystal's structure and ground state.", "A partly filled 5f shell has several states in r²SCAN, and a calculation can end in one that is up to 0.1 eV per atom above the lowest, with another gap and another ranking of the magnetic orders.", "The ground state's moments on neptunium are the spins alone, without the orbital moments that spin–orbit coupling brings. The real moments on neptunium, and their order, may be quite different, or they may vanish.", "r²SCAN puts the filled 5f levels of neptunium too high and the empty ones too low, so the real gap may be much wider than r²SCAN's, as it was by 1.5 to 2 eV in our tests of three dioxides.", "r²SCAN+U can choose the wrong magnetic order, or give one to a crystal that really has none."], "values": {"band_gap_eV": 1.71, "gap_type": "between opposite spins", "valence_top_at": "zone-boundary point k = (0.5, 0.5, −0.5)", "conduction_bottom_at": "Γ", "least_direct_gap_eV": 2.29, "least_direct_gap_at": "near k = (0.5, 0.43, 0)", "band_gap_with_spin_orbit_eV": null, "sizes_of_the_largest_moments_within_atomic_spheres_μB": {"Fe": 3.39, "Np": 1.17}}, "structure": {"cell": {"a": 5.823, "b": 5.872, "c": 9.952, "beta": 125.77}, "sites": [["Sr", "4e", 0.2429, 0.0376, 0.7491], ["Fe", "2a", 0, 0, 0], ["Np", "2d", 0.5, 0, 0.5], ["O", "4e", 0.1813, 0.2045, 0.4616], ["O", "4e", 0.2571, 0.7194, 0.4608], ["O", "4e", 0.3209, 0.0178, 0.2461]], "relaxed_in": "r²SCAN+U (U = 2.5 eV on Fe)", "starting_structure": "a calculated one from the Alexandria database"}, "ground_state": {"method": "r²SCAN+U", "program": "dft", "energy_above_hull_meV_per_atom": 9, "band_gap_eV": 1.14, "band_gap_with_spin_orbit_eV": 0.95, "magnetic_order": "ferromagnetic"}, "notes_on_the_results": {"notes": ["The valence top is in the minority spin, and the conduction bottom in the other.", "HSE06 with spin–orbit coupling isn't set up here for magnets. The change that the coupling makes in r²SCAN+U would leave a gap of 1.52 eV, but what it does to this partly filled shell there needn't hold in HSE06."]}, "run_times": {"this_property": ["HSE06 single point with band energies, 2 runs (20 atoms, 36 k-points, bands at 7 k-points, spin-polarised): 15 to 18 min each on 16 vCPUs (Intel Xeon).", "PBEsol+U single point, 2 runs (20 atoms, 8 k-points, spin-polarised): 8 to 15 s each on 4 vCPUs (AMD EPYC).", "PBEsol+U search for the lowest filling of the orbitals (20 atoms, 8 k-points, spin-polarised, light settings): 2.4 min on 4 vCPUs (AMD EPYC).", "Together these used 9.1 vCPU-hours."]}}